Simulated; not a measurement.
{"formula": "BaZn2Si2", "space_group": "I4/mmm", "property": "Bader charges", "method": {"name": "r²SCAN, with Bader's analysis of the density", "program": "our DFT code", "known_error": "In our tests on over 100 crystals, our DFT code's and VASP's mean charges of an element differed by 0.01 e in the median, and by about 0.3 e at most, in perchlorates, where our DFT code's match a calculation with all the electrons."}, "notes": ["A Bader charge is not an oxidation state: in a salt it's usually smaller, and in an alloy it also counts how the atoms share the space.", "Our own script averages the atoms' charges, and gives any maximum of the density on a bond between two like atoms of a non-metal or metalloid to those atoms.", "Electrons between the atoms, as in an electride, count as an atom's unless the density has a maximum there."], "caution": "The crystal's structure or ground state is in some doubt; see the notes after the results.", "structure": {"cell": {"a": 4.497, "c": 10.096}, "sites": [["Ba", "2a", 0, 0, 0], ["Zn", "4d", 0, 0.5, 0.25], ["Si", "4e", 0, 0, 0.3794]], "relaxed_in": "r²SCAN", "starting_structure": "a calculated one from the Materials Project"}, "values": {"mean_charges_e": {"Ba": 1.22, "Zn": 0.09, "Si": -0.7}, "mean_basin_volumes_Å3": {"Ba": 24.4, "Zn": 16.4, "Si": 22.5}}, "ground_state": {"method": "r²SCAN", "program": "our DFT code", "energy_above_hull_meV_per_atom": 0, "magnetic_order": "none"}, "notes_on_the_results": {"notes": ["The remaining notes are on the crystal's structure and ground state.", "Learned potentials relaxed some other structures of this formula and put them higher, and DFT didn't calculate them, so one may still be lower."]}, "run_times": {"this_property": ["Our DFT code, r²SCAN single point with Bader charges (5 atoms, 864 k-points): 18 s on 4 vCPUs (Intel Xeon)."]}}